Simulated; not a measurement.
{"step": "RuH2(PF3)4* + H* → RuH(PF3)4* + H2*", "face": "Ru(0001)", "about": "Part of a network of reactions for the thermal atomic layer deposition of Ru on itself. The slab was cut from the crystal at rev-vdW-DF2's lattice (a = 2.711, c = 4.276 Å), and is 6.4 Å thick, with its lowest 50% of atoms held. In rev-vdW-DF2's tests of this slab with Cl, CO and an adatom, a finer k-mesh than the energies' moved an energy of adsorption by up to 0.01 eV (0.5%), a wider cell (where the site was the same) by 0.01 eV (0.6%), and more held layers by 0.07 eV (3.3%), where the percentages are of those energies' mean size.", "method": "Plane-wave PAW DFT in our DFT code. rev-vdW-DF2 made the structures and vibrations, from starts that learned potentials proposed, and r²SCAN+rVV10, optB88-vdW and RPBE are single points on those structures. optB88-vdW is close kin to rev-vdW-DF2, so their agreement shows little, and RPBE has no dispersion, so it binds large fragments too weakly. A star marks what is adsorbed. Each fragment is alone in its cell on a clean face, where a film that grows is crowded and rough. Energies are electronic, with no zero-point energy unless they say so. The slab is Ru100, with its lowest 50 atoms held, in a cell of 1.59 nm² by 25 Å, with a dipole correction. Its k-mesh is 2×2 shifted for structures and 3×3 shifted for energies, which are extrapolated from a Gaussian smearing of 0.2 eV. Each energy had a search for lower electronic states. rev-vdW-DF2's also tested for a magnet, and the other methods have spin only where it found one. Wavenumbers are with the slab held still, so by the reduced mass the stretch of a bond to one of its atoms is too low, by up to about half where that atom is much the lighter. Reactants and products are each at their lowest found, and apart, from runs that aren't among those timed here. For a metal complex that any cycle doses, a whole silane, H2, O2, O3 and N2O, that is only among the forms in which it lands from the gas. Atoms count as bonded within 1.22 times the sum of their covalent radii plus 0.1 Å, and hollows of different stacking aren't told apart.", "search": "The learned potential PET-MAD began 36 scans and 80 guesses with the bonds half made, and refined the lowest. Another learned potential climbed from 32 copies of the lowest tops. DFT tried 1 of the lowest paths, and a lower one may exist. Moves between sites and conformers are taken to be faster than the step. One calculator jumped between all these structures, which is the likely cause of any warning on its trajectory's energy.", "known_errors": ["Against 15 barriers of small molecules on Ru, Rh, Ir and NiAl, derived from measurements (three are those of functionals that match molecular beams, one of them RPBE), the mean absolute error was 0.41 eV (46% of the mean size) in rev-vdW-DF2, 0.50 (55%) in r²SCAN+rVV10, 0.35 (39%) in optB88-vdW and 0.16 (18%) in RPBE. On average rev-vdW-DF2 put the 7 from the gas 0.56 eV (77%) too low, the 5 splittings on the surface 0.29 eV (31%) too low and the 3 recombinations 0.28 eV (22%) too high. In rev-vdW-DF2, 29 differences between them of over 0.2 eV (0.87 on average) were 58% off, and 86% had the right sign. So rev-vdW-DF2 missed our pass mark (0.2 eV and 25%, with differences under 50% off and 85% right in sign). RPBE met it. Trends between faces are barely tested. No measured case had a halogen, a precursor or a large ligand, or was on Mo or a silicide.", "In all 26 whole reactions that were checked against tabulated enthalpies (of metal halides, carbonyls and RuO₄), all four methods put the way from the gaseous precursor to the film too far uphill, by a mean 1.6 to 1.9 eV a molecule (47% to 57% of the mean size). Their spread doesn't show this error, and how it's shared among the steps is unknown.", "A random 162 steps were searched again on PET-MAD alone, about three times as hard and from another seed. In rev-vdW-DF2 its top was over 0.1 eV lower (about 14% of a typical barrier) in 24, and that much higher in 11. Only 10 of the lower ones were converged saddles that lead to the products, and those were at most 0.5 eV lower.", "As a test of the program alone, VASP made r²SCAN+rVV10 single points on the same structures for 1099 steps of smaller fragments without spin. Its barriers differed from our DFT code's by a mean 0.004 eV (0.6% of their mean size), and by at most 0.03."], "outcome": "On the lowest proposed path DFT couldn't converge this step's saddle, so the barrier is only an estimate, which may be too high or too low. The top is no stationary point: DFT relaxed it with its reacting coordinates held where PET-MAD's path was highest, and with springs on any other bond within the adsorbate that was about to part. Its distances from the slab were held too, as a first relaxation slid away from that point or was otherwise unsound. ", "reaction_energy_eV": {"rev-vdW-DF2": -1.35, "r²SCAN+rVV10": -1.73, "optB88-vdW": -1.12, "RPBE": -0.22, "range": "1.51 eV, 137% of their mean size (0.61 eV without RPBE)", "signs": "agree"}, "in_rev-vdW-DF2": {"apart": {"RuH2(PF3)4*": "H to 1 Ru", "H*": "H to 3 Ru", "RuH(PF3)4*": "Ru to 3 Ru; F to 1 Ru (×2); P to 1 Ru (×2); H to 3 Ru", "H2*": "H to 1 Ru (×2)"}, "at_the_top": {"bonds_to_the_slab_Å": {"Ru1–Ru(s)": [2.71, 2.85, 2.95], "F8–Ru(s)": [2.37], "F10–Ru(s)": [2.38], "P11–Ru(s)": [2.18, 2.74], "F12–Ru(s)": [2.27], "H18–Ru(s)": [1.73, 2.01], "H19–Ru(s)": [1.79], "H20–Ru(s)": [1.66]}, "own_bonds_Å": {"Ru1–P3": 2.22, "F2–P3": 1.57, "P3–F4": 1.58, "P3–F5": 1.58, "Ru1–P7": 2.21, "F6–P7": 1.59, "P7–F8": 1.64, "P7–F9": 1.6, "Ru1–P11": 2.85, "F10–P11": 1.64, "P11–F12": 1.71, "P11–F13": 1.6, "Ru1–P15": 2.23, "F14–P15": 1.57, "P15–F16": 1.58, "P15–F17": 1.56, "Ru1–H19": 1.88}, "bader_charge_e": -0.83, "bader_charges_e": {"Ru1": 0.02, "F2": -0.79, "P3": 2.41, "F4": -0.79, "F5": -0.8, "F6": -0.81, "P7": 2.2, "F8": -0.81, "F9": -0.79, "F10": -0.78, "P11": 1.96, "F12": -0.77, "F13": -0.79, "F14": -0.79, "P15": 2.42, "F16": -0.79, "F17": -0.78}, "work_function_eV": {"clean": 5.29, "with_it": 5.42}, "d_band_centre_of_the_bonded_atoms_when_clean_eV": -1.46, "largest_move_of_a_slab_atom_Å": 0.44, "wavenumbers_cm-1": "392i 47i 27i 22 30 46 48 69 72 85 92 101 116 129 140 151 170 177 181 188 197 204 209 218 221 238 273 281 304 309 330 335 349 367 372 385 391 393 487 489 498 506 520 536 586 660 662 751 760 766 806 822 830 839 849 876 890 1263 1608 1899", "structure_Å": "Ru1 0.00 0.00 2.42; F2 -1.45 -0.51 5.34; P3 -1.51 -0.86 3.81; F4 -1.70 -2.42 3.92; F5 -3.03 -0.49 3.60; F6 0.79 3.25 2.80; P7 -0.37 2.16 2.75; F8 -1.53 3.21 2.26; F9 -0.80 2.38 4.28; F10 0.34 -3.59 2.37; P11 1.48 -2.42 2.22; F12 2.73 -3.58 2.22; F13 1.70 -2.36 3.81; F14 1.89 1.69 4.53; P15 1.57 0.25 4.00; F16 3.06 -0.20 3.74; F17 1.35 -0.40 5.40; H18 2.78 0.26 1.41; H19 -1.55 -0.27 1.40; H20 3.29 1.19 1.65; Ru(s) -0.91 -1.23 0.02; Ru(s) 1.81 -1.22 0.44; Ru(s) 0.49 1.21 0.04; Ru(s) -0.91 3.50 -0.01; Ru(s) 0.40 -3.60 -0.01; Ru(s) 3.20 -3.58 0.00; Ru(s) 3.20 1.15 -0.01"}}, "notes": ["RuH2(PF3)4* is taken as it lands from the gas, with no full bond from its Ru to the slab. A form with one may be much lower, and may be the one in which it lands on another face.", "Whatever has over nine atoms other than H is in a wider cell than the rest. Each energy is taken against its own cell's clean slab.", "In rev-vdW-DF2, r²SCAN+rVV10, optB88-vdW the top lies below the reactants or the products, so the barrier is only the rise to the higher of those."], "run_times": ["a search for a fragment's poses with the learned potential PET-MAD (119 atoms): 2,589 s on 16 vCPUs (AMD EPYC).", "a search for a step's saddles with the learned potential PET-MAD (120 atoms): 5,824 s on 16 vCPUs (AMD EPYC).", "rev-vdW-DF2 search for a saddle and its ends in our DFT code, with the learned potential PET-MAD choosing the steps (120 atoms): 4,310 s on 16 vCPUs (AMD EPYC).", "rev-vdW-DF2 relaxation of a slab in our DFT code (100 atoms): 82 s on 16 vCPUs (AMD EPYC).", "rev-vdW-DF2 single point on a slab in our DFT code, with a search for lower electronic states, 3 runs (100 to 120 atoms): 47 to 779 s each on 16 vCPUs (AMD EPYC).", "r²SCAN+rVV10 single point on a slab in our DFT code, with a search for lower electronic states, 2 runs (100 to 120 atoms): 266 to 649 s each on 16 vCPUs (AMD EPYC).", "optB88-vdW single point on a slab in our DFT code, with a search for lower electronic states, 2 runs (100 to 120 atoms): 78 to 129 s each on 16 vCPUs (AMD EPYC).", "RPBE single point on a slab in our DFT code, with a search for lower electronic states, 2 runs (100 to 120 atoms): 54 to 92 s each on 16 vCPUs (AMD EPYC).", "searches for saddles and their ends with a learned potential, and not DFT (120 atoms): 55 s on one shared H100.", "rev-vdW-DF2 relaxation of a held top in our DFT code, with the learned potential PET-MAD choosing the steps (120 atoms): 344 s on 16 vCPUs (AMD EPYC).", "rev-vdW-DF2 force constants of an adsorbate by finite differences in our DFT code, 4 runs (120 atoms): 901 to 1,752 s each on 16 vCPUs (AMD EPYC)."]}